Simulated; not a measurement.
{"formula": "Zn2InSn2", "space_group": "P4/mbm", "property": "relaxed structure and formation energy", "method": {"name": "r²SCAN", "program": "dft", "known_error": "On alloys and other crystals with few anions or none in our tests, it missed measured formation enthalpies by 0.05 eV per atom and volumes by 1.5% on average. Its competing phases and elements may have used any of our builds. Put on one zero, their energies agreed within 0.13 meV per atom in nine of ten, but about one magnetic run in fifty ended in another state."}, "notes": ["A learned potential took the relaxation's first steps, and DFT finished it. No distortion of lower symmetry was looked for, except any that an order of spins or orbitals brings, so the crystal may be unstable against one.", "The values with spin–orbit coupling rest on a further run, with no atom moved. All the others leave it out.", "The hull is built from a list of measured and predicted phases of these elements, in the same method. Most of those were relaxed by a learned potential and then loosely by DFT, which in a few left the potential's cell as it was.", "The states at the Fermi level are averaged over about 0.1 eV.", "The formation energy is relative to hcp Zn, tetragonal In and grey Sn.", "Our list of phases has no other structure of this formula, so none was compared.", "r²SCAN puts grey tin, the reference for Sn, about 0.1 eV per atom too far below white tin, the metal (against the real difference in Mehl et al., arXiv:2010.07168). So a metal's formation energy can be about 0.1 eV too high for each Sn atom, as our fit to measured intermetallics also finds, with a wide scatter. That changes its energy above the hull only where elemental Sn is a competing phase."], "structure": {"cell": {"a": 7.332, "c": 4.105}, "sites": [["Zn", "4g", 0.1202, 0.6202, 0], ["In", "2a", 0, 0, 0], ["Sn", "4h", 0.3156, 0.8156, 0.5]], "relaxed_in": "r²SCAN", "before_relaxation": {"source": "a calculated one from the Alexandria database", "space_group": "P4/mbm", "cell": {"a": 7.458, "c": 4.106}, "sites": [["Zn", "4g", 0.122, 0.622, 0], ["In", "2a", 0, 0, 0], ["Sn", "4h", 0.3191, 0.8191, 0.5]]}}, "values": {"formation_energy_eV_per_atom": 0.167, "energy_above_hull_meV_per_atom": 170, "cohesive_energy_eV_per_atom": 2.21, "band_gap_eV": 0.0, "states_at_fermi_level_per_eV_per_atom": 0.36, "unenhanced_sommerfeld_coefficient_mJ_per_K2_per_mol_of_atoms": 0.84, "density_g_per_cm3": 7.27, "volume_Å3_per_atom": 22.07, "magnetic_order": "none", "formation_energy_with_spin_orbit_eV_per_atom": 0.169, "band_gap_with_spin_orbit_eV": 0.0, "states_at_fermi_level_with_spin_orbit_per_eV_per_atom": 0.36, "dimensions_of_bonding": 3, "is_polar": false, "nearest_neighbours_Å": {"Zn–Zn": 2.49, "Zn–Sn": 2.88, "Zn–In": 2.92}, "neighbours": {"Zn": "1 Zn at 2.49 Å, 6 Sn (2 at 2.88 and 4 at 3.07 Å) and 2 In at 2.92 Å", "In": "4 Zn at 2.92 Å and 8 Sn at 3.38 Å [distorted cuboctahedron]", "Sn": "6 Zn (2 at 2.88 and 4 at 3.07 Å) and 4 In at 3.38 Å"}, "shortest_distances_of_other_pairs_Å": {"Sn–Sn": 3.79}, "lowest_mixture_of_other_formulas": [{"formula": "Sn", "share_of_atoms": 0.4}, {"formula": "ZnIn2", "space_group": "Fm-3m", "share_of_atoms": 0.3, "formation_energy_eV_per_atom": -0.011, "structure_is_from": "Alexandria"}, {"formula": "Zn", "share_of_atoms": 0.3}], "energy_above_that_mixture_meV_per_atom": 170}, "notes_on_the_results": {"notes": ["No lower state came from starting with parallel spins."]}, "run_times": {"relaxation_and_ground_state": ["The learned potential PET-MAD, first guess at the structure, which DFT may not use (10 atoms): 12 s on 4 vCPUs (Intel Xeon).", "r²SCAN single point, 5 runs (10 atoms): from 18 s (160 k-points, light settings) to 32 s (384 k-points) on 4 vCPUs (Intel Xeon), summing to 2.1 min.", "r²SCAN relaxation, 2 runs (10 atoms): 7 s (225 k-points, 6 steps) and 29 s (384 k-points, 5 steps) on 16 vCPUs.", "r²SCAN single point with band energies (10 atoms, 192 k-points, bands at 128 k-points): 7 s on 16 vCPUs (AMD EPYC).", "r²SCAN single point with density of states (10 atoms, 108 k-points, 864-point k-mesh for the density of states): 44 s on 4 vCPUs (Intel Xeon).", "r²SCAN+SOC single point with density of states (10 atoms, 108 k-points, 864-point k-mesh for the density of states): 17 s on 16 vCPUs (AMD EPYC).", "Together these used 28 vCPU-minutes."]}}